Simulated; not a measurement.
{"formula": "CaMg3Cu", "space_group": "Cmmm", "property": "orbital make-up of the electronic states", "method": {"name": "r²SCAN, with Löwdin's projections of the states", "program": "our DFT code", "known_error": "In our tests on 61 crystals, our DFT code and VASP agreed within 0.05 eV on a centre and 1 point on a share nine times in ten, but another choice of orbitals often changes a share by 10 to 60% of itself, and typically moves a centre by 0.1 eV, or by 0.3 for an early metal's d and 0.7 for a metal's p."}, "notes": ["Our DFT code projects the states on free atoms' orbitals, made orthogonal by Löwdin's method, and our own script averages over energy, so counts and shares are approximate.", "A shell's centre is the mean energy of the middle 80% of its filled states, over all its element's atoms, and its marks are the means around their 10% and 90% points. Its count includes its share of the bonds, so a formally empty shell has one too.", "Energies are from the Fermi level, and states are counted down to −12 eV. A shell may have gaps between its marks, so its centre is a mean and needn't be a level. Weight in a distant band can pull a mark far out, and the centre too.", "Densities of states are of both spins, and are converged to about 5%, except beside narrow peaks and in dips. Those at the Fermi level are averaged over about 0.1 eV, so beside a steep edge they take in its tail.", "The empty d shell of Ca is projected on for the shares, and not for the counts.", "The d shell of Ca is wide enough to take in part of the neighbours' states, so its weight at the Fermi level can be too high."], "caution": "Some of these results are doubtful; see the notes after them.", "structure": {"cell": {"a": 8.552, "b": 12.638, "c": 4.254}, "sites": [["Ca", "4i", 0, 0.2919, 0], ["Mg", "2a", 0, 0, 0], ["Mg", "2c", 0.5, 0, 0.5], ["Mg", "8q", 0.1961, 0.1233, 0.5], ["Cu", "4g", 0.3127, 0, 0]], "relaxed_in": "r²SCAN", "starting_structure": "a calculated one from the Alexandria database"}, "values": {"filled_shells": {"Cu 3d": {"electrons_per_atom": 9.9, "centre_eV": -3.16, "lower_mark_eV": -3.5, "upper_mark_eV": -2.8}}, "states_at_the_fermi_level_per_eV_per_atom": 0.45, "mean_states_per_eV_per_atom_in_ranges_from_the_fermi_level": {"−1.5 to 0 eV": 0.44, "−0.3 to 0 eV": 0.45, "0 to 0.3 eV": 0.45, "0 to 1.5 eV": 0.47}, "shares_at_the_fermi_level_percent": {"Ca 3d": 28, "Cu 3d": 2, "the rest": 69}, "states_at_the_fermi_level_per_eV_per_atom_of_its_element": {"Ca 3d": 0.64, "Cu 3d": 0.047}}, "ground_state": {"method": "r²SCAN", "program": "our DFT code", "energy_above_hull_meV_per_atom": 28, "magnetic_order": "none"}, "notes_on_the_results": {"notes": ["Within 1.5 eV of the Fermi level the density of states, per eV and atom and averaged over about 0.1 eV, is highest (0.52) at the upper end of that range. Within 1.5 eV of the Fermi level it is lowest (0.37) at the lower end of that range.", "The rest of the states lies in shells that aren't named, such as most elements' outer s, or in no orbital, as between the atoms. At the Fermi level it is so large that the named shells are a poor description. Most metals' empty p shells aren't projected on, so their neighbours' counts and shares take in part of that weight."]}, "run_times": {"this_property": ["Our DFT code, r²SCAN single point with density of states, 2 runs (10 atoms, 200 k-points, 1,600-point k-mesh for the density of states): 26 to 27 s each on 16 vCPUs (AMD EPYC).", "Of these, the runs added for the analysis of the shells (methods run: r²SCAN) used 7.2 vCPU-minutes.", "Of these, the runs added for the analysis of the Fermi level (methods run: r²SCAN) used 6.9 vCPU-minutes.", "A calculation may also rest on runs that weren't added for it."]}}